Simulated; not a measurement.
{"formula": "Al2Si2O7", "space_group": "C2/c", "property": "lattice thermal conductivity", "of": {"temperature_K": 600}, "method": {"name": "the phonons' Boltzmann equation with three-phonon, four-phonon and isotope scattering, and wave-like tunnelling between branches, on forces from r²SCAN", "program": "The DFT code, phono3py 4.13 and FourPhonon 1.3, with our own scripts for the force constants", "known_error": "In our test of r²SCAN near 300 K on 44 crystals that are bonded in three dimensions, it lay typically 13% above single crystals' measured values and 50% above polycrystals', and one in ten was off by a factor of 2."}, "notes": ["The crystal is taken as perfectly ordered, and any mixing of its elements on one kind of site, as in a solid solution, would usually lower the conductivity, and greatly if their masses differ widely.", "The conductivity is a mean over directions, for the perfect lattice as it is at 0 K, whether or not that survives to this temperature.", "The force constants were fitted to the forces in 70 randomly displaced supercells, with Born charges found by perturbation theory with r²SCAN.", "The strongest bonds set the cubic forces' share, which says little of a loosely held atom.", "The carriers' medians are weighted by the heat that each mode carries, and that of the free path needn't be the product of the other two. These medians follow whichever modes still carry the heat, so more scattering can raise them.", "Branches are counted from the lowest at each wavevector.", "The phonons' mesh has 250 wavevectors, and a listed mode's share of the heat is that of all its equivalent wavevectors together. The modes nearest Γ also stand for the longer waves that the mesh misses, so their shares, and those of the lowest frequencies, depend on the mesh.", "Tunnelling between branches is in the conductivity, and is left out of the shares of the heat and of the medians.", "The grains' walls are taken to scatter every phonon. The values by axis within one grain have the bulk crystal's tunnelling.", "An element's sites are numbered in the order in which the structure lists them.", "Wavevectors q are in the reciprocal axes of the conventional cell.", "The remaining notes are on the crystal's structure and ground state.", "The gap in r²SCAN is typically 20 to 30% too narrow, by our tests."], "structure": {"cell": {"a": 6.91, "b": 7.656, "c": 9.4, "beta": 111.5}, "sites": [["Al", "8f", 0.1753, 0.0743, 0.4782], ["Si", "8f", 0.2386, 0.2533, 0.7953], ["O", "4e", 0, 0.6817, 0.25], ["O", "8f", 0.1078, 0.0901, 0.1055], ["O", "8f", 0.2144, 0.4209, 0.106], ["O", "8f", 0.2192, 0.2685, 0.366]], "relaxed_in": "r²SCAN", "starting_structure": "a calculated one from the Materials Project"}, "values": {"conductivity_W_per_m_K": 9.6, "conductivity_by_axis_W_per_m_K": {"a": 9.4, "b": 8.9, "c": 10}, "isotopically_pure_conductivity_W_per_m_K": 9.6, "conductivity_in_100_nm_grains_W_per_m_K": 6.5, "conductivity_by_axis_within_one_100_nm_grain_W_per_m_K": {"a": 6.2, "b": 6.4, "c": 7.0}, "frequency_below_which_heat_is_carried_in_100_nm_grains_cm-1": {"50%": 117, "90%": 437}, "percent_of_heat_by_the_lowest_three_branches_in_100_nm_grains": 56, "lattice_thermal_diffusivity_mm2_per_s": 2.9, "isochoric_heat_capacity_MJ_per_m3_K": 3.35, "heat_carriers": {"median_free_path_nm": 48, "median_speed_km_per_s": 4.7, "median_lifetime_ps": 9.0, "percent_of_heat_capacity_that_carries_half_the_heat": 0.48}, "frequency_below_which_heat_is_carried_cm-1": {"50%": 86, "90%": 331}, "percent_of_heat_by_frequency_cm-1": {"0 to 50": 11, "50 to 100": 47, "100 to 150": 15, "150 to 200": 7, "200 to 250": 5, "250 to 300": 3, "300 to 350": 2, "350 to 400": 2, "400 to 450": 1, "450 to 500": 1, "over 500": 5}, "percent_of_heat_by_branch": {"1": 28, "2": 27, "3": 17, "4": 2, "5": 2, "6": 2, "7 to 66": 23}, "modes_that_carry_the_most_heat": [{"branch": 3, "at": "q = (0, 0, 1/5)", "equivalent_wavevectors": 2, "frequency_cm-1": 74, "speed_km_per_s": 9.6, "lifetime_ps": 20, "percent_of_heat": 4.6}, {"branch": 1, "at": "q = (0, 0, 1/5)", "equivalent_wavevectors": 2, "frequency_cm-1": 40, "speed_km_per_s": 5.4, "lifetime_ps": 61, "percent_of_heat": 4.5}, {"branch": 2, "at": "q = (0, 1/5, 1/5)", "equivalent_wavevectors": 4, "frequency_cm-1": 65, "speed_km_per_s": 5.5, "lifetime_ps": 23, "percent_of_heat": 3.5}, {"branch": 2, "at": "q = (1/5, 1/5, −1/5)", "equivalent_wavevectors": 4, "frequency_cm-1": 79, "speed_km_per_s": 5.4, "lifetime_ps": 20, "percent_of_heat": 3.1}, {"branch": 2, "at": "q = (1/5, 0, −1/5)", "equivalent_wavevectors": 2, "frequency_cm-1": 54, "speed_km_per_s": 5.6, "lifetime_ps": 29, "percent_of_heat": 3.0}, {"branch": 1, "at": "q = (1/5, 0, 0)", "equivalent_wavevectors": 2, "frequency_cm-1": 48, "speed_km_per_s": 4.8, "lifetime_ps": 38, "percent_of_heat": 2.9}, {"branch": 2, "at": "q = (1/5, 0, 0)", "equivalent_wavevectors": 2, "frequency_cm-1": 52, "speed_km_per_s": 4.9, "lifetime_ps": 34, "percent_of_heat": 2.8}, {"branch": 3, "at": "q = (1/5, 0, 0)", "equivalent_wavevectors": 2, "frequency_cm-1": 79, "speed_km_per_s": 7.3, "lifetime_ps": 14, "percent_of_heat": 2.4}], "heat_capacity_weighted_anharmonic_linewidth_percent_of_frequency": 1.8, "cubic_forces_at_classical_thermal_displacements_percent_of_harmonic": 17, "four_phonon_percent_of_heat_carrying_phonons_scattering": 13, "tunnelling_percent_of_conductivity": 10}, "ground_state": {"method": "r²SCAN", "program": "dft", "energy_above_hull_meV_per_atom": 8, "magnetic_order": "none"}, "notes_on_the_results": {"notes": ["The conductivity would be 15% higher without four-phonon scattering, and unchanged in the relaxation-time approximation.", "Our own correction for the longest sound waves, which phono3py's mesh samples poorly, gives 17% of the conductivity.", "Tunnelling isn't calculated again for the mean values without four-phonon scattering, with one isotope of each element and in grains, but is held at 1.00 W/(m K).", "By the fitted force constants, the lowest optical mode at Γ is 128 cm⁻¹, with 85% of its kinetic energy on O (44% on O3 and 27% on O1); and the lowest mode of the waves that double the cell, at q = (0, 0, 1/2), is 96 cm⁻¹, with 51% of its kinetic energy on O (18% on O3 and 13% on O4), 27% on Si and 22% on Al.", "A separate calculation of its harmonic spectrum, by frozen waves, found no imaginary mode at its own wavevectors."]}, "run_times": {"this_property": ["Drawing of randomly displaced supercells: 3 s on 4 vCPUs (Intel Xeon).", "r²SCAN single point, 56 runs: from 8 s (66 atoms, 4 k-points) to 51 s (110 atoms, 6 k-points) on 4 vCPUs, summing to 23 min.", "r²SCAN single point, 17 runs: from 5 s (66 atoms, 2×2×2 k-mesh) to 22 s (110 atoms, 4 k-points) on 16 vCPUs, summing to 3.6 min.", "r²SCAN single point (110 atoms, 2×2×2 k-mesh): 3 s on one H100 GPU.", "r²SCAN DFPT permittivity and Born charges with their ground state (22 atoms, 45 k-points, further k-points of its own for the field's response): 3 s on one H100 GPU.", "phono3py and FourPhonon, phonon Boltzmann transport with three-phonon scattering and randomly sampled four-phonon processes, after a fit of force constants to given forces (22 atoms, 250 three-phonon q-points): 4.0 min on 16 vCPUs (AMD EPYC).", "Together these used 3.5 vCPU-hours and 6 s of an H100."]}}